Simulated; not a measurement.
{"formula": "ZrAuGe2", "space_group": "P4/nmm", "property": "Mössbauer parameters", "of": {"nucleus": "197Au"}, "method": {"name": "r²SCAN", "program": "dft", "known_error": "Those of linear gold(I) were 11 to 38% too small, and those of square-planar gold(III) up to 1.9 mm/s off, most of all where the measured one is near zero."}, "notes": ["Spin–orbit coupling is left out, which can move the gradients at and beside Au. In our tests it moved some heavy elements' by next to nothing, and Bi's in Bi₂Se₃ by over half."], "structure": {"origin_choice": 2, "cell": {"a": 3.912, "c": 9.478}, "sites": [["Zr", "2c", 0.25, 0.25, 0.2716], ["Au", "2a", 0.75, 0.25, 0], ["Ge", "2b", 0.75, 0.25, 0.5], ["Ge", "2c", 0.25, 0.25, 0.7945]], "relaxed_in": "r²SCAN", "starting_structure": "a calculated one from the Alexandria database"}, "values": {"sites": {"Au": {"isomer_shift_mm_per_s": null, "quadrupole_splitting_mm_per_s": 0.67, "Vzz_1e21_V_per_m2": 6.36, "asymmetry": 0, "Vzz_axis": "along c"}}}, "ground_state": {"method": "r²SCAN", "program": "dft", "energy_above_hull_meV_per_atom": 67, "magnetic_order": "none"}, "notes_on_the_results": {"notes": ["The parameters are for atoms at rest. Velocities are for the γ ray of 77.3 keV. The splitting has the sign of eQVzz, for the ground level's tabulated quadrupole moment Q of +547 mb (Stone, IAEA, INDC(NDS)-0833, 2021).", "At Au the isomer shift comes out as +1.15 mm/s.", "By Löwdin's projections in the DFT code, Au's d orbitals hold 9.64 electrons, and dxy + dx²−y² − (dxz + dyz)/2 − dz² is +0.04, with z along the axis of Vzz. These counts move charge from anions to cations, so they compare only between sites with like neighbours, and to about 0.03 electron. A positive imbalance makes Vzz more positive, but uneven p orbitals, which aren't counted, often outweigh it.", "The isomer shift is against a source in Pt, from the density at the nucleus by a straight line that is fitted to the measured shifts of 12 sites. It misses those by nearly a fifth of their range, so the shift isn't given as a value."]}, "run_times": {"this_property": ["r²SCAN single point with electric field gradients (8 atoms, 2,700 k-points): 56 s on 4 vCPUs (Intel Xeon).", "r²SCAN single point with electric field gradients on a coarser k-mesh as a check (8 atoms, 1,280 k-points): 69 s on 4 vCPUs (Intel Xeon).", "r²SCAN single point (8 atoms, 588 k-points): 19 s on 4 vCPUs (AMD EPYC).", "Together these used 9.6 vCPU-minutes."]}}